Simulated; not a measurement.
{"formula": "BaSn2S5", "space_group": "Pccn", "property": "Mössbauer parameters", "of": {"nucleus": "119Sn"}, "method": {"name": "r²SCAN+rVV10", "program": "dft", "known_error": "In our tests its isomer shifts missed 27 measured ones by 0.12 mm/s on average, and its splittings were typically a quarter off, and too large for tin(II)."}, "notes": ["The parameters are for atoms at rest. Velocities are for the γ ray of 23.87 keV. The splitting has the sign of eQVzz, for the excited level's tabulated quadrupole moment Q of −132 mb (Stone, IAEA, INDC(NDS)-0833, 2021).", "The isomer shift is against CaSnO₃ or SnO₂, from the density at the nucleus by a straight line that is fitted to the measured shifts of 27 sites. How well it ranks similar crystals hasn't been tested.", "Spin–orbit coupling is left out, which can move the gradients at and beside Sn. In our tests it moved some heavy elements' by next to nothing, and Bi's in Bi₂Se₃ by over half.", "The remaining notes are on the crystal's structure and ground state.", "The gap in r²SCAN+rVV10 is typically 20 to 30% too narrow, by our tests."], "structure": {"cell": {"a": 6.673, "b": 10.693, "c": 11.352}, "sites": [["Ba", "4c", 0.25, 0.25, 0.1979], ["Sn", "8e", 0.2463, 0.5597, 0.4716], ["S", "4d", 0.25, 0.75, 0.3438], ["S", "8e", 0.0499, 0.5287, 0.6505], ["S", "8e", 0.0708, 0.1357, 0.4364]], "relaxed_in": "r²SCAN+rVV10", "starting_structure": "a measured one from the Crystallography Open Database"}, "values": {"sites": {"Sn": {"isomer_shift_mm_per_s": 1.22, "quadrupole_splitting_mm_per_s": -0.22, "Vzz_1e21_V_per_m2": 2.59, "asymmetry": 0.23, "Vzz_axis": "at 47° to its shortest bond (to S)"}}}, "ground_state": {"method": "r²SCAN+rVV10", "program": "dft", "energy_above_hull_meV_per_atom": 6, "magnetic_order": "none"}, "notes_on_the_results": {"notes": ["By Löwdin's projections, Sn's valence shell holds 1.16 s and 1.97 p electrons, of which the p orbital along the axis of Vzz holds 0.65 electrons, and the two across it 0.66 each on average. These counts move charge from anions to cations, so they compare only between sites with like neighbours, and to about 0.03 electron. In our tests an imbalance of under 0.2 electron followed the gradient poorly. In a few test crystals an s electron was worth about +3.6 mm/s of shift, and a p electron −0.4."]}, "run_times": {"this_property": ["r²SCAN+rVV10 single point with electric field gradients (32 atoms, 54 k-points): 21 s on 16 vCPUs (AMD EPYC).", "r²SCAN+rVV10 single point (32 atoms, 54 k-points): 33 s on 16 vCPUs (AMD EPYC).", "Together these used 14 vCPU-minutes."]}}